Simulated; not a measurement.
{"formula": "C7H7BN2O", "space_group": "P2_1/c", "property": "relaxed structure and formation energy", "method": {"name": "r²SCAN+rVV10", "program": "dft", "known_error": "On molecular and organic crystals with hydrogen in our tests, none with a Hubbard U, it put 14 formation energies 0.1 eV per atom below their measured enthalpies, and made volumes 5% too small, on average. Its competing phases and elements may have used any of our builds. Put on one zero, their energies agreed within 0.13 meV per atom in nine of ten, but about one magnetic run in fifty ended in another state."}, "notes": ["The hull is built from a list of measured and predicted phases of these elements, in the same method. Most of those were relaxed by a learned potential and then loosely by DFT, which in a few left the potential's cell as it was.", "The formation energy leaves out zero-point energy, which matters with so much hydrogen, and in our tests those of compounds rich in N–H bonds lay 0.06 to 0.19 eV per atom below their measured enthalpies.", "The cohesive energy is relative to free atoms, and not to free molecules.", "An organic compound can lie far above the hull and still keep, since its bonds change only over high barriers.", "The groups are judged by their atoms' distances, and leave out bonds to metals.", "A label such as C1 counts that element's sites, in the structure's order.", "The formation energy is relative to graphite, H₂ molecules, α-rhombohedral B, O₂ molecules and N₂ molecules.", "Our list of phases has no other structure of this formula, so none was compared.", "In a crystal of molecules, the gap in r²SCAN+rVV10 was typically 35 to 45% narrower than by G₀W₀ in our tests."], "values": {"formation_energy_eV_per_atom": -0.232, "energy_above_hull_meV_per_atom": 239, "cohesive_energy_eV_per_atom": 5.18, "band_gap_eV": 3.03, "gap_is_direct": false, "least_direct_gap_eV": 3.05, "density_g_per_cm3": 1.5, "volume_Å3_per_atom": 8.98, "magnetic_order": "none", "covalent_groups_of_non_metals_per_formula_unit": {"C7H7BN2O": 1}, "dimensions_of_bonding": 0, "is_polar": false, "nearest_neighbours_Å": {"H–O": 0.99, "H–N": 1.02, "C–H": 1.08, "C–N": 1.3, "B–O": 1.37, "C–C": 1.38}, "neighbours": {"C1, C2, C3 and C4": "1 H at 1.08 to 1.09 Å and 2 C at 1.38 to 1.41 Å (C–C–C 120 to 121°)", "C5": "3 C (2 at 1.41 and 1 at 1.43 Å)", "C6": "2 C at 1.40 and 1.41 Å and 1 B at 1.54 Å", "C7": "1 H at 1.09 Å, 1 N at 1.30 Å and 1 C at 1.43 Å (N–C–C 125°)", "H1, H2, H3, H4 and H5": "1 C at 1.08 to 1.09 Å", "H6": "1 O at 0.99 Å, facing 1 N at 1.76 Å (O–H···N 160°)", "H7": "1 N at 1.02 Å, facing 1 O at 1.94 Å (N–H···O 173°)", "B": "1 O at 1.37 Å, 1 N at 1.43 Å and 1 C at 1.54 Å", "O": "1 H at 0.99 Å and 1 B at 1.37 Å", "N1": "1 C at 1.30 Å and 1 N at 1.35 Å (C–N–N 118°)", "N2": "1 H at 1.02 Å, 1 N at 1.35 Å and 1 B at 1.43 Å (N–N–B 125°)"}, "lowest_mixture_of_other_formulas": [{"formula": "C", "share_of_atoms": 0.361}, {"formula": "NH3", "space_group": "P2_13", "share_of_atoms": 0.311, "formation_energy_eV_per_atom": -0.365, "structure_is_from": "the Materials Project"}, {"formula": "NH4B3O5", "space_group": "C2/c", "share_of_atoms": 0.144, "formation_energy_eV_per_atom": -1.793, "structure_is_from": "the Materials Project"}, {"formula": "CH4", "space_group": "I-43m", "share_of_atoms": 0.139, "formation_energy_eV_per_atom": -0.258, "structure_is_from": "the Materials Project"}, {"formula": "BN", "space_group": "P6_3/mmc", "share_of_atoms": 0.044, "formation_energy_eV_per_atom": -1.409, "structure_is_from": "the Materials Project"}], "energy_above_that_mixture_meV_per_atom": 239}, "structure": {"cell": {"a": 7.396, "b": 7.226, "c": 12.182, "beta": 96.57}, "sites": [["C", "4e", 0.0956, 0.2013, 0.4105], ["C", "4e", 0.1082, 0.1878, 0.8175], ["C", "4e", 0.1628, 0.2356, 0.0139], ["C", "4e", 0.1951, 0.0181, 0.828], ["C", "4e", 0.2421, 0.059, 0.0261], ["C", "4e", 0.263, 0.5506, 0.4323], ["C", "4e", 0.3017, 0.5125, 0.6339], ["H", "4e", 0.0339, 0.0653, 0.4009], ["H", "4e", 0.0495, 0.2372, 0.7372], ["H", "4e", 0.1573, 0.1783, 0.5863], ["H", "4e", 0.2108, 0.5636, 0.2549], ["H", "4e", 0.2864, 0.0711, 0.2064], ["H", "4e", 0.4, 0.683, 0.8003], ["H", "4e", 0.4629, 0.5935, 0.094], ["B", "4e", 0.36, 0.7377, 0.4545], ["O", "4e", 0.4122, 0.6406, 0.8783], ["N", "4e", 0.3723, 0.6749, 0.6548], ["N", "4e", 0.3989, 0.7138, 0.0689]], "relaxed_in": "r²SCAN+rVV10", "before_relaxation": {"source": "a measured one from the Crystallography Open Database", "space_group": "P2_1/c", "cell": {"a": 7.791, "b": 7.291, "c": 12.399, "beta": 96.33}, "sites": [["C", "4e", 0.0952, 0.2158, 0.4107], ["C", "4e", 0.1135, 0.1775, 0.8199], ["C", "4e", 0.1591, 0.2237, 0.0118], ["C", "4e", 0.2008, 0.0134, 0.8305], ["C", "4e", 0.2418, 0.0532, 0.024], ["C", "4e", 0.2669, 0.5542, 0.4328], ["C", "4e", 0.3003, 0.5175, 0.6306], ["H", "4e", 0.0382, 0.1006, 0.4027], ["H", "4e", 0.0656, 0.218, 0.7502], ["H", "4e", 0.1473, 0.2026, 0.5737], ["H", "4e", 0.2167, 0.5556, 0.2674], ["H", "4e", 0.2841, 0.0595, 0.1905], ["H", "4e", 0.4, 0.68, 0.813], ["H", "4e", 0.4513, 0.5994, 0.0826], ["B", "4e", 0.3626, 0.736, 0.4545], ["O", "4e", 0.4152, 0.6427, 0.8803], ["N", "4e", 0.3723, 0.6744, 0.6531], ["N", "4e", 0.4013, 0.7165, 0.0666]]}}, "measured": ["Measured at 296 K: a = 7.791 Å, b = 7.291 Å, c = 12.399 Å and β = 96.33° (Journal of the American Chemical Society, 1997; COD 4117004). The relaxed volume is 7.6% smaller. In the measured cell, the relaxed fractional coordinates put every atom but H within 0.11 Å of its measured place, and every H within 0.26 Å. A measured place of H is often rough, above all where it was found with X-rays, which hardly see H and put it too near the atom that it is bonded to."], "notes_on_the_results": {"notes": ["DFT reaches this structure both by itself and after a learned potential has taken the relaxation's first steps. No distortion of lower symmetry was looked for, except any that an order of spins or orbitals brings, so the crystal may be unstable against one.", "Its volume ends 8% smaller than in the measured structure from which it began. The calculation leaves out thermal and zero-point expansion.", "The strongest bonds, judged by their lengths, form separate C₇H₇BON₂ groups, and the shortest contact between those is H–N at 1.76 Å. Between atoms other than H it is O–N at 2.72 Å.", "No moments survive from a start with parallel spins.", "The band gap is indirect, from Γ to a point near k = (0.28, 0, 0.35). The least direct gap lies at Γ. Here k is in the reciprocal axes of the conventional cell."]}, "run_times": {"relaxation_and_ground_state": ["The learned potential PET-MAD, first guess at the structure, which DFT may not use (72 atoms): 42 s on 4 vCPUs (AMD EPYC).", "r²SCAN+rVV10 single point, 2 runs (72 atoms, 18 k-points, spin-polarised): 12 to 24 s each on 16 vCPUs.", "r²SCAN+rVV10 relaxation, 5 runs (72 atoms): from 14 s (12 k-points, 8 steps) to 78 s (18 k-points, 13 steps) on 16 vCPUs, summing to 2.5 min.", "r²SCAN+rVV10 single point with band energies, 2 runs (72 atoms, 18 k-points): 8 s (bands at 21 k-points) and 29 s (bands at 67 k-points) on 16 vCPUs.", "Together these used 62 vCPU-minutes."]}}